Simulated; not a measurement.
{"formula": "La3Bi13Ti12O48", "space_group": "P1", "property": "spin–orbit splittings at the band edges", "method": {"name": "r²SCAN with spin–orbit coupling", "program": "dft", "known_error": "In our tests on 11 semiconductors with no atom heavier than tellurium, r²SCAN's split-off energies were typically 5% under the measured ones (in Carrier and Wei, arXiv:cond-mat/0403409), while its gaps are usually too narrow, and its spin splittings have had only one test against measurement (Sakano et al., arXiv:1205.3005)."}, "notes": ["The bands, and so the gap, were made self-consistent with spin–orbit coupling, with no atom moved.", "But for a few atoms, the crystal's cell is nearly 2 copies of a smaller one. The smaller cell's bands and phonon branches are folded into this one's zone, so a gap may be direct, or a state or mode lie at Γ, only by that folding.", "Coordinates of k are in the reciprocal axes of the conventional cell."], "values": {"r²SCAN_gap_without_the_coupling_eV": 2.73, "r²SCAN_gap_with_the_coupling_eV": 2.69, "valence_top_at": "zone-boundary point k = (0.5, 0.5, 0.5)", "conduction_bottom_at": "near k = (0, 0, 0.17)", "valence_spin_splitting_meV": 0, "valence_spin_splitting_coefficient_α_eV_Å": "under 0.05", "conduction_spin_splitting_meV": 1, "conduction_spin_splitting_coefficient_α_eV_Å": 0.07}, "structure": {"cell": {"a": 5.434, "b": 10.818, "c": 16.824, "alpha": 89.97, "beta": 80.91, "gamma": 89.84}, "sites": [["La", "1a", -0.0001, 0.0015, 0.0004], ["La", "1a", 0.0002, 0.5037, 0.002], ["La", "1a", 0.4983, 0.2551, 0.9995], ["Bi", "1a", 0.1839, 0.0069, 0.7385], ["Bi", "1a", 0.1883, 0.5075, 0.7408], ["Bi", "1a", 0.3438, 0.994, 0.4494], ["Bi", "1a", 0.346, 0.4937, 0.4497], ["Bi", "1a", 0.4209, 0.7435, 0.2966], ["Bi", "1a", 0.4227, 0.2442, 0.2957], ["Bi", "1a", 0.5306, 0.7596, 0.0143], ["Bi", "1a", 0.6866, 0.2508, 0.7387], ["Bi", "1a", 0.6869, 0.7487, 0.7402], ["Bi", "1a", 0.845, 0.2652, 0.4499], ["Bi", "1a", 0.8448, 0.7651, 0.4497], ["Bi", "1a", 0.9214, 0.0161, 0.2954], ["Bi", "1a", 0.9244, 0.5149, 0.2957], ["Ti", "1a", 0.074, 0.2541, 0.874], ["Ti", "1a", 0.0738, 0.7525, 0.8726], ["Ti", "1a", 0.1983, 0.7538, 0.6164], ["Ti", "1a", 0.1996, 0.2551, 0.6159], ["Ti", "1a", 0.4336, 0.0081, 0.1286], ["Ti", "1a", 0.4332, 0.5014, 0.1296], ["Ti", "1a", 0.5717, 0.507, 0.8752], ["Ti", "1a", 0.5748, 0.002, 0.8727], ["Ti", "1a", 0.6969, 0.0025, 0.6166], ["Ti", "1a", 0.6995, 0.5026, 0.6163], ["Ti", "1a", 0.9349, 0.2531, 0.1277], ["Ti", "1a", 0.9461, 0.7523, 0.1311], ["O", "1a", -0.0003, 0.2785, 0.9888], ["O", "1a", 0.0882, 0.7162, 0.7543], ["O", "1a", 0.0904, 0.2195, 0.7561], ["O", "1a", 0.1083, 0.1337, 0.3728], ["O", "1a", 0.1079, 0.3839, 0.373], ["O", "1a", 0.1091, 0.8837, 0.3726], ["O", "1a", 0.11, 0.6336, 0.3732], ["O", "1a", 0.1744, 0.8852, 0.1131], ["O", "1a", 0.1803, 0.3826, 0.1145], ["O", "1a", 0.2011, 0.6318, 0.0976], ["O", "1a", 0.2052, 0.1307, 0.0933], ["O", "1a", 0.2422, 0.2809, 0.5113], ["O", "1a", 0.2427, 0.7812, 0.512], ["O", "1a", 0.2446, 0.604, 0.8836], ["O", "1a", 0.2614, 0.1108, 0.892], ["O", "1a", 0.3333, 0.8638, 0.8594], ["O", "1a", 0.3489, 0.3577, 0.8616], ["O", "1a", 0.374, 0.0314, 0.2337], ["O", "1a", 0.3737, 0.527, 0.235], ["O", "1a", 0.3781, 0.6036, 0.6263], ["O", "1a", 0.3773, 0.1038, 0.6253], ["O", "1a", 0.4396, 0.8644, 0.6514], ["O", "1a", 0.4443, 0.3626, 0.65], ["O", "1a", 0.4957, 0.4793, 0.9882], ["O", "1a", 0.5155, 0.9746, 0.987], ["O", "1a", 0.5849, 0.041, 0.7551], ["O", "1a", 0.5894, 0.5359, 0.7546], ["O", "1a", 0.6073, 0.8742, 0.3729], ["O", "1a", 0.6079, 0.1242, 0.3729], ["O", "1a", 0.6084, 0.374, 0.3727], ["O", "1a", 0.6093, 0.6244, 0.3734], ["O", "1a", 0.6691, 0.8684, 0.1146], ["O", "1a", 0.6809, 0.3737, 0.114], ["O", "1a", 0.7019, 0.6255, 0.0965], ["O", "1a", 0.7037, 0.1237, 0.0949], ["O", "1a", 0.7427, 0.476, 0.5115], ["O", "1a", 0.7438, 0.9757, 0.512], ["O", "1a", 0.7487, 0.6499, 0.8856], ["O", "1a", 0.7616, 0.145, 0.8889], ["O", "1a", 0.8461, 0.398, 0.8633], ["O", "1a", 0.8453, 0.8957, 0.8531], ["O", "1a", 0.8744, 0.2257, 0.2332], ["O", "1a", 0.8778, 0.6526, 0.6259], ["O", "1a", 0.8823, 0.7293, 0.2361], ["O", "1a", 0.8781, 0.152, 0.6271], ["O", "1a", 0.9392, 0.8919, 0.6518], ["O", "1a", 0.9427, 0.392, 0.6501], ["O", "1a", 0.968, 0.7761, 0.9866]], "relaxed_in": "r²SCAN", "starting_structure": "a guess, made by putting other elements into another crystal's structure, and relaxing or resizing it with learned potentials"}, "ground_state": {"method": "r²SCAN", "program": "dft", "energy_above_hull_meV_per_atom": 0, "magnetic_order": "none"}, "notes_on_the_results": {"notes": ["Without the coupling, neither edge is a threefold level that lies clear of the other bands, so no split-off energy is given.", "Spins at the valence edge: the band's two branches lie within 1 meV of each other. Near the zone-boundary point k = (0.5, 0.5, 0.5) they have no splitting that is linear in k, or one with a coefficient under 0.05 eV Å. The fit gives about 0.043, which is too small to be resolved here.", "Spins at the conduction edge: the band's two branches lie within 1 meV of each other. Near Γ they part by 2αk, with a linear coefficient α of 0.07 eV Å along [1 −3 0] and next to nothing across it. The spins keep mostly to one axis, roughly along [2 0 −1]. Their component along it makes up 98% of their squared length, with each direction of k weighted by its splitting squared. Rashba's pattern makes up 37% of the spins' squared length, with the same weights.", "The remaining notes are on the crystal's structure and ground state.", "Without spin–orbit coupling, a wide gap in r²SCAN of an oxide of Bi is typically within about 10% of the measured edge of absorption."]}, "run_times": {"this_property": ["r²SCAN+SOC single point with band energies (76 atoms, 16 k-points, with a search for the band edges over many further k-points): 32 min on 16 vCPUs (Intel Xeon)."]}}